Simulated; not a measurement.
{"formula": "AcSbOS2", "space_group": "P4/nmm", "property": "effective masses", "method": {"name": "r²SCAN+rVV10 without spin–orbit coupling or phonons, as the bare bands' conductivity masses, averaged over each edge's carriers at 300 K", "program": "The DFT code and BoltzTraP2 26.3.1", "known_error": "In our tests against HSE06 with spin–orbit coupling, r²SCAN's mean masses were 8% off for the electrons of 12 semiconductors and 13% off for the holes of nine, which were mostly too light."}, "notes": ["A carrier's mass is the harmonic mean over directions.", "The distance to the next band is the least at one k-point, among the states within 0.1 eV of the edge.", "Spin–orbit coupling on its heavy atoms can change the masses markedly.", "Coordinates of k are in the reciprocal axes of the conventional cell."], "caution": "The crystal's structure or ground state is in some doubt; see the notes after the results.", "values": {"electron_mass_mₑ": 0.18, "electron_masses_by_direction_mₑ": {"in the ab plane": 0.12, "along c": 9.8}, "electron_density_of_states_mass_mₑ": 1.1, "effective_density_of_conduction_states_at_300_K_per_cm3": 3.1e+19, "conduction_bottom_at": "near k = (0.48, 0, 0)", "distance_to_the_next_conduction_band_eV": 0.0, "hole_mass_mₑ": 0.13, "hole_masses_by_direction_mₑ": {"in the ab plane": 0.088, "along c": 8.9}, "hole_density_of_states_mass_mₑ": 0.84, "effective_density_of_valence_states_at_300_K_per_cm3": 1.9e+19, "valence_top_at": "near k = (0.48, 0, 0)", "distance_to_the_next_valence_band_eV": 0.0}, "structure": {"origin_choice": 2, "cell": {"a": 4.066, "c": 13.899}, "sites": [["Ac", "2c", 0.25, 0.25, 0.0972], ["Sb", "2c", 0.25, 0.25, 0.6279], ["O", "2a", 0.75, 0.25, 0], ["S", "2c", 0.25, 0.25, 0.383], ["S", "2c", 0.25, 0.25, 0.7988]], "relaxed_in": "r²SCAN+rVV10", "starting_structure": "a calculated one from the Alexandria database"}, "ground_state": {"method": "r²SCAN+rVV10", "program": "dft", "energy_above_hull_meV_per_atom": 16, "magnetic_order": "none"}, "notes_on_the_results": {"notes": ["The remaining notes are on the crystal's structure and ground state.", "In r²SCAN+rVV10, a gap as narrow as this crystal's is often half the real one, or less."]}, "run_times": {"this_property": ["r²SCAN+rVV10 single point with band energies, 2 runs (10 atoms, 128 k-points): 34 s (bands at 2 k-points) and 42 s (bands at 40 k-points) on 4 vCPUs (Intel Xeon).", "r²SCAN+rVV10 single point with band energies, 5 runs (10 atoms, 128 k-points): from 15 s (bands at 116 k-points) to 26 s (bands at 320 k-points) on 16 vCPUs (Intel Xeon), summing to 1.7 min.", "BoltzTraP2, band interpolation and Boltzmann transport (10 atoms, 6 bands, 629 irreducible k-points): 15 s on 4 vCPUs (Intel Xeon).", "Together these used 33 vCPU-minutes."]}}